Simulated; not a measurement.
{"formula": "MnSbSe2I", "space_group": "C2/m", "property": "lattice thermal conductivity", "of": {"temperature_K": 600}, "method": {"name": "the phonons' Boltzmann equation with three-phonon, four-phonon and isotope scattering but none by spins, and wave-like tunnelling between branches, on forces from r²SCAN+rVV10", "program": "The DFT code, phono3py 4.13 and FourPhonon 1.3, with our own scripts for the force constants", "known_error": "In our tests near 300 K, some in PBEsol, crystals that were too anharmonic for this method or had imaginary modes came out at 0.3 to 4 times the measured value."}, "notes": ["An element's sites are numbered in the order in which the structure lists them.", "Wavevectors q are in the reciprocal axes of the conventional cell.", "The values leave out spin–orbit coupling.", "The remaining notes are on the crystal's structure and ground state.", "Without a U, the gap in r²SCAN+rVV10 of a compound with moments on an open d shell can be several times too narrow.", "With spin–orbit coupling a gap in r²SCAN+rVV10 is usually too narrow, so it needn't be nearer the real one than the gap without.", "r²SCAN+rVV10 can choose the wrong magnetic order, or give one to a crystal that really has none."], "caution": "Some of these results are doubtful; see the notes after them.", "structure": {"cell": {"a": 13.299, "b": 4.03, "c": 10.064, "beta": 91.69}, "sites": [["Mn", "2a", 0, 0, 0], ["Mn", "2c", 0, 0, 0.5], ["Sb", "4i", 0.2938, 0, 0.1849], ["Se", "4i", 0.072, 0, 0.7581], ["Se", "4i", 0.3626, 0, 0.9445], ["I", "4i", 0.3642, 0, 0.5745]], "relaxed_in": "r²SCAN+rVV10", "starting_structure": "a measured one from the Crystallography Open Database"}, "values": {"conductivity_W_per_m_K": null}, "ground_state": {"method": "r²SCAN+rVV10", "program": "dft", "energy_above_hull_meV_per_atom": 0, "magnetic_order": "antiferromagnetic"}, "notes_on_the_results": {"notes": ["The conductivity isn't settled, since at 600 K the calculated widths of its phonons are on average 10.3% of their frequencies, and we trust this perturbation theory only up to 8%. The fitted force constants give no imaginary phonon.", "Much of the heat would pass by tunnelling between modes, which this method overestimates in a crystal of weakly bound layers, chains or molecules. The solution itself came to 0.62 W/(m K), as a mean over directions. That and the figures below may be far off, and count as no values. In our tests, crystals that were too anharmonic mostly came out at 0.4 to 0.9 times their measured conductivities, but CuI at 4 times. The force constants were fitted to the forces in 70 randomly displaced supercells, with Born charges found by perturbation theory with PBEsol+U, on the crystal as relaxed in that, with a U of 3.9 eV on Mn.", "By direction, the solution came to 0.49 W/(m K) along a, 0.89 along b and 0.48 along c, and its principal values are 0.44, 0.53 and 0.89. The lowest lies 43° from c. The lowest isn't settled, since much of it is tunnelling between modes, which this method overestimates across weakly bound layers or chains.", "The forces are those of the antiferromagnetic state that was calculated, at 0 K. Its spins then have less symmetry than the crystal, so the fit averages the force constants over their domains, and misses the harmonic forces by 0.9%. Heat that the spins carry is left out, and so is their scattering of phonons. That scattering would lower the lattice's part, above all where the spins are disordered. In our test at 300 K, MnF₂, MnO and MnTe, and NiO and Fe₂O₃ with a U, came out at 0.7 to 1.4 times their measured conductivities, but Cr₂O₃ at 3.4 times.", "The heat capacity is 1.52 MJ/(m³ K). In displacements as large as classical thermal motion's, the cubic forces are 29% of the harmonic ones. The strongest bonds set that figure, which says little of a loosely held atom. Over all the modes, most of which carry little heat, the phonons' widths are on average 10.3% of their frequencies. Four-phonon collisions make 17% of the scattering of those that carry the heat.", "Half of the heat is carried by phonons below 33 cm⁻¹, and nine tenths below 97, in a spectrum that reaches 225. Half is carried by free paths of over 5.0 nm, in modes that hold 1.1% of the heat capacity. Half is carried by phonons that are faster than 1.7 km/s, and half by those that live longer than 3.1 ps. These medians follow whichever modes still carry the heat, so more scattering can raise them.", "By frequency, in steps of 20 cm⁻¹ from zero, the shares of the heat are 24, 33, 19, 10, 6, 3 and 2%, with 4% above 140. By branch, counted from the lowest at each wavevector, the first 6 carry 22, 20, 21, 3, 4 and 4%, and the other 24 together 25%.", "These are the 8 modes with the largest shares of the heat on this mesh of 1,050 wavevectors, each with its number of equivalent wavevectors, its frequency, speed and lifetime, and their joint share: branch 3 at q = (0, 1/15, 1/7), ×4, 26 cm⁻¹, 3.5 km/s, 9.7 ps, 2.8%; branch 3 at q = (1/5, 0, 0), ×2, 16 cm⁻¹, 3.2 km/s, 21 ps, 2.7%; branch 2 at q = (0, 0, 1/7), ×2, 10 cm⁻¹, 2.0 km/s, 54 ps, 2.6%; branch 3 at q = (0, 1/15, 0), ×2, 21 cm⁻¹, 3.7 km/s, 12 ps, 2.5%; branch 1 at q = (1/5, 1/15, 0), ×4, 14 cm⁻¹, 1.7 km/s, 26 ps, 1.9%; branch 1 at q = (0, 0, 1/7), ×2, 9 cm⁻¹, 2.0 km/s, 32 ps, 1.6%; branch 2 at q = (1/5, 1/15, 0), ×4, 14 cm⁻¹, 2.0 km/s, 17 ps, 1.6%; branch 1 at q = (1/5, 0, 0), ×2, 10 cm⁻¹, 2.1 km/s, 26 ps, 1.5%. The modes nearest Γ also stand for the longer waves that the mesh misses, so their shares, and those of the lowest frequencies, depend on the mesh. The four-phonon rates are sampled at random, so the lifetime and share of a mode that is scattered mostly that way can be far off.", "It would be 15% higher without four-phonon scattering, the same with one isotope of each element, and the same by relaxation times, which treat every collision as resisting the flow. Tunnelling between modes gives 35% of it, or 0.22 W/(m K), which is left out of the shares of the heat above. Our own correction for the longest sound waves, which phono3py's mesh samples poorly, gives 8% of the conductivity. In grains of 100 nm, whose walls scatter every phonon, it is 0.57 W/(m K), or 92% as much. That includes 0.22 W/(m K) of tunnelling, which was calculated again with the walls' scattering added to the modes' widths. Of the heat in those grains, tunnelling aside, half is carried below 39 cm⁻¹ and nine tenths below 104, and the lowest three branches carry 58%. Tunnelling isn't calculated again for the mean values without four-phonon scattering and with one isotope of each element, but is held at 0.22 W/(m K).", "By the fitted force constants, the lowest optical mode at Γ is 40 cm⁻¹, moving the atoms mostly along b, with 84% of its kinetic energy on Sb and 16% on Se (14% on Se1); and the lowest mode of the waves that double the cell, at q = (0, 0, 1/2), is 25 cm⁻¹, moving the atoms mostly along b, with 52% of its kinetic energy on Sb and 39% on Se (20% on Se2 and 19% on Se1). Under 40 cm⁻¹ the fit can be off by tens of cm⁻¹, and can hide a weak instability. A mode can be low because its atoms are heavy, so these shares needn't show which atom is held most loosely.", "At 600 K its phonons are strongly damped. Heat then also shifts their frequencies, which is left out, and can change the value by a third or more.", "Its harmonic spectrum, by frozen waves, leaves it unsettled whether any mode is imaginary.", "The remaining notes are on the crystal's structure and ground state.", "The ground state's band edges weren't searched for again with spin–orbit coupling, so its gap with that may be too wide."]}, "run_times": {"this_property": ["Drawing of randomly displaced supercells: 2 s on 4 vCPUs (Intel Xeon).", "r²SCAN+rVV10 single point, 74 runs (spin-polarised): from 25 s (60 atoms, 4 k-points) to 2.5 min (100 atoms, 4 k-points) on 16 vCPUs (AMD EPYC), summing to 75 min.", "PBEsol+U single point (20 atoms, 24 k-points, spin-polarised): 10 s on 16 vCPUs (AMD EPYC).", "PBEsol+U relaxation, 2 runs (20 atoms, spin-polarised): 29 s (80 k-points, 2 steps) and 31 s (24 k-points, 9 steps) on 16 vCPUs (AMD EPYC).", "PBEsol+U single point with band energies, 3 runs (20 atoms, 80 k-points, spin-polarised): from 30 s (bands at 15 k-points) to 73 s (bands at 107 k-points) on 16 vCPUs (AMD EPYC), summing to 2.6 min.", "PBEsol+U DFPT permittivity and Born charges with their ground state (20 atoms, 48 k-points, further k-points of its own for the field's response, spin-polarised): 6.2 min on 16 vCPUs (AMD EPYC).", "phono3py and FourPhonon, phonon Boltzmann transport with three-phonon scattering and randomly sampled four-phonon processes, after a fit of force constants to given forces (10 atoms, 1,050 three-phonon q-points): 7.5 min on 16 vCPUs (AMD EPYC).", "Together these used 25 vCPU-hours."]}}